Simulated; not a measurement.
{"formula": "Cu2Sc2O5", "space_group": "Pna2_1", "property": "magnetic ground state among collinear orders", "method": {"name": "r²SCAN", "program": "dft", "known_error": "On insulators without a U in our tests, it told rightly whether a magnet has a net moment or is an antiferromagnet in 124 of 135, missed measured ordered moments by 0.4 μB on average, and gave an order to 9 of 22 that really have none."}, "notes": ["The moments are spins alone, and a site's is that within a sphere whose radius is about 0.4 of its atom's shortest bond.", "A label such as Cu1 counts that element's sites, in the structure's order."], "caution": "Some of these results are doubtful; see the notes after them.", "structure": {"cell": {"a": 10.439, "b": 3.217, "c": 12.016}, "sites": [["Cu", "4a", 0.0095, 0.1556, 0], ["Cu", "4a", 0.2398, 0.3517, 0.1099], ["Sc", "4a", 0.0397, 0.2829, 0.7202], ["Sc", "4a", 0.2105, 0.2831, 0.3902], ["O", "4a", 0.0682, 0.2158, 0.1546], ["O", "4a", 0.0799, 0.7736, 0.3574], ["O", "4a", 0.1247, 0.2103, 0.555], ["O", "4a", 0.1703, 0.7857, 0.7524], ["O", "4a", 0.1812, 0.2898, 0.9549]], "relaxed_in": "r²SCAN", "starting_structure": "a measured one from the Crystallography Open Database"}, "values": {"magnetic_order": "antiferromagnetic", "kind_of_order_is_decided_in_this_method": true, "net_moment_μB_per_formula_unit": 0.0, "site_moments_μB": {"Cu1": [0.64, -0.64], "Cu2": [0.64, -0.64], "O1": [0.15, -0.15], "O2": [0.07, -0.07], "O3": [0.2, -0.2], "O4": [0.07, -0.07], "O5": [0.15, -0.15]}, "list_of_orders": [{"order": "the ground state's order (spins opposed in none of the Cu1–Cu2 pairs at 2.81 Å, none of the Cu1–Cu1 pairs at 3.22 Å, none at 5.25 Å and all of the Cu1–Cu2 pairs at 5.46 Å)", "energy_meV_per_magnetic_atom": -1.5}, {"order": "parallel spins", "energy_meV_per_magnetic_atom": 0}, {"order": "spins opposed in none of the Cu1–Cu2 pairs at 2.81 Å, all of the Cu1–Cu1 pairs at 3.22 Å, none at 5.25 Å and half of the Cu1–Cu2 pairs at 5.46 Å", "energy_meV_per_magnetic_atom": 2.7}, {"order": "spins opposed in all of the Cu1–Cu2 pairs at 2.81 Å, none of the Cu1–Cu1 pairs at 3.22 Å, all at 5.25 Å and all of the Cu1–Cu2 pairs at 5.46 Å", "energy_meV_per_magnetic_atom": 6.5}]}, "ground_state": {"method": "r²SCAN", "program": "dft", "energy_above_hull_meV_per_atom": 40}, "notes_on_the_results": {"notes": ["By their coarse meshes of k-points, the list's energies can be several meV off.", "Spins are parallel out to 5.26 Å, and opposed in all of the Cu1–Cu2 pairs at 5.46 Å and in all at 5.60 Å. The spins form (001) layers 1.3 to 4.7 Å apart, two up and two down.", "This is the lowest state found from 48 collinear starts. The list's distances and energies, per Cu, are from rougher runs with fewer k-points, on the structure relaxed from parallel spins. With the full k-points, and relaxed only where that promised a gain, this state lies 1.5 meV per Cu below parallel spins. The list leaves out further states, from +3.0 up.", "Without a U, the gap in r²SCAN of a compound with moments on an open d shell can be several times too narrow."]}}